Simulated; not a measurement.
{"material": "Pd₂B on 6H-SiC(0001)", "family": "contacts to silicon carbide", "design": {"semiconductor": "6H-SiC", "face": "(0001)", "contact": "Pd2B"}, "name": "Pd₂B on 6H-SiC(0001)", "semiconductor": "6H-SiC", "semiconductor_face": "(0001)", "contact": "Pd2B", "contact_structure": "relaxed from COD 1511294", "contact_space_group": "Pnnm", "spin": "none, so any magnetic order is left out", "terminating_element": null, "segregated_element": null, "method": "Periodic cells of alternating semiconductor and contact, each with two interfaces and its own orientation of the contact, which takes the strain. The learned potential PET-MAD chose each cell's endings and arrangement. Our DFT code then relaxed all but the semiconductor's middle in r²SCAN (PAW, 480 eV). A barrier joins r²SCAN's Fermi level to the bulk's HSE06 band edges through the electrostatic potential in that middle, with spin–orbit coupling in the valence edge. It is the named face's, and the interface energy is the mean of that face's and the opposite one's. The interface energy is against the bulk semiconductor and the strained contact, whose strain energy is the learned potential's, at the chemical potentials given, which are in the middle of any range that is left free, and against the pure element for any added atoms. That with no reservoir has each cell at the potentials that favour it least, of those that the two crystals allow. A relaxation has settled once its forces are under 0.12 eV/Å and the next step promises under 0.03 eV, or once they are under 0.35 eV/Å and two steps have gained under 0.03 eV.", "check_against_measurements": {"summary": "This method failed its comparison with measurements on such contacts. Against 8 published barriers of cleanly laid or reacted contacts on bare 6H-SiC, it was 0.39 eV off (root mean square), and 0.18 eV too high on average. Seven more, on oxygen-covered 3C-SiC, were 0.71 eV too low. Over all 15, the difference between two contacts was 0.51 eV off, which is worse than the 0.41 eV of predicting none, and had the right sign in only 12 of 23 pairs that differ by 0.2 eV or more. Most compounds, and interface energies, are unchecked. The calculated gaps are 0.11 to 0.14 eV under the measured ones in Hara's thesis (Kyoto University). So these values are this method's, and aren't known to be a real contact's.", "properties": {}}, "notes": ["on this polar face the barrier is rough, as the potential's slope in the semiconductor's middle is followed in a straight line to the face", "every interface is clean and at 0 K; the search lets the outer 3 to 4 Å of each crystal mix, which for a reactive metal can take up most or all of the contact, as that may be only 11 Å thick", "the search is short and can miss the lowest arrangement, and the barriers have no image lowering or band bending", "the k-mesh is shifted to leave out the zone's centre, so states at a band's very edge aren't sampled; a negative barrier means that the Fermi level lies in the band, and its size is rough", "VASP supplied the band edges' small steps from the k-mesh to the true extrema, and the spin–orbit shift", "the search could add or remove outer atoms, so the element that meets the contact needn't be the one that usually ends this face"], "electron_barrier_eV": 1.42, "hole_barrier_eV": 1.49, "hse06_band_gap_eV": 2.91, "interface_energy_J_per_m2": 1.27, "interface_energy_with_no_reservoir_J_per_m2": 1.86, "values_are": "means over the cells", "cells_without_a_result": 0, "barrier_standard_error_eV": 0.19, "barrier_standard_error_is": "from the 0.27 eV by which such a contact's cells usually scatter", "chemical_potentials_against_the_elements_eV": {"Si": -0.36, "C": -0.36, "Pd": -0.21, "B": -0.43}, "cells": [{"contact_face": "(100)", "contact_strains_percent": [3.8, -2.2], "area_angstrom2": 32.8, "formula": "C32B12Pd28Si36", "electron_barrier_eV": 1.48, "hole_barrier_eV": 1.43, "interface_energy_J_per_m2": 1.18, "rough_electron_barrier_at_the_opposite_face_eV": 0.09, "k_mesh": [6, 6, 1], "largest_force_eV_per_angstrom": 0.107, "relaxation_settled": true, "thickest_mixed_layer_angstrom": 0.0, "contact_atoms": 40, "contact_atoms_over_3.6_angstrom_from_the_semiconductors": 30, "structure_from_the_learned_potential": {"lattice_angstrom": [[6.153, 0.0, 0.0], [-3.077, 5.329, 0.0], [0.023, -1.776, 38.097]], "species": ["Pd", "Pd", "Pd", "Pd", "B", "B", "Pd", "Pd", "Pd", "Pd", "Si", "Si", "Si", "Si", "C", "C", "C", "C", "Si", "Si", "Si", "Si", "C", "C", "C", "C", "Si", "Si", "Si", "Si", "C", "C", "C", "C", "Si", "Si", "Si", "Si", "C", "C", "C", "C", "Si", "Si", "Si", "Si", "C", "C", "C", "C", "Si", "Si", "Si", "Si", "C", "C", "C", "C", "Si", "Si", "Si", "Si", "C", "C", "C", "C", "Si", "Si", "Si", "Si", "C", "C", "C", "C", "Si", "Si", "Si", "Si", "Pd", "Pd", "Pd", "Pd", "B", "B", "Pd", "Pd", "Pd", "Pd", "B", "B", "Pd", "Pd", "Pd", "Pd", "B", "B", "Pd", "Pd", "Pd", "Pd", "B", "B", "Pd", "Pd", "Pd", "Pd", "B", "B"], "cartesian_positions_angstrom": [[1.498, 2.647, -13.728], [-0.037, 5.305, -13.728], [-1.47, 2.706, -13.684], [0.066, 0.04, -13.678], [3.06, 1.769, -12.772], [1.523, 4.434, -12.754], [4.553, 0.866, -11.422], [3.025, 3.513, -11.422], [1.597, 0.918, -11.202], [0.059, 3.583, -11.187], [-0.077, 1.715, -9.752], [-1.624, 4.395, -9.751], [1.643, 4.502, -9.723], [3.164, 1.827, -9.722], [-0.003, 1.774, -7.871], [-1.542, 4.439, -7.871], [3.079, 1.777, -7.865], [1.541, 4.442, -7.864], [3.072, -0.004, -7.239], [1.533, 2.662, -7.239], [-1.535, 2.666, -7.225], [0.004, 0.002, -7.223], [-0.0, 0.0, -5.345], [4.614, 2.664, -5.346], [3.075, -0.001, -5.357], [1.537, 2.664, -5.357], [1.537, 4.44, -4.712], [3.075, 1.776, -4.712], [-1.538, 4.441, -4.709], [0.0, 1.777, -4.709], [1.538, 4.441, -2.831], [3.077, 1.776, -2.831], [-1.538, 4.441, -2.831], [0.0, 1.776, -2.831], [0.0, 3.553, -2.204], [1.538, 0.888, -2.204], [3.077, 3.553, -2.204], [4.615, 0.888, -2.204], [0.0, 3.553, -0.317], [1.538, 0.888, -0.317], [3.077, 3.553, -0.317], [4.615, 0.888, -0.317], [0.0, 0.0, 0.314], [4.615, 2.664, 0.314], [3.077, 0.0, 0.314], [1.538, 2.664, 0.314], [0.0, 0.0, 2.206], [4.615, 2.664, 2.206], [3.077, 0.0, 2.206], [1.538, 2.664, 2.206], [0.0, 3.553, 2.831], [1.538, 0.888, 2.831], [3.077, 3.553, 2.831], [4.615, 0.888, 2.831], [0.0, 3.553, 4.72], [1.539, 0.888, 4.72], [3.077, 3.553, 4.718], [4.615, 0.888, 4.718], [1.539, 4.441, 5.346], [3.078, 1.777, 5.346], [-1.539, 4.44, 5.348], [-0.001, 1.776, 5.348], [1.539, 4.443, 7.234], [3.078, 1.779, 7.234], [-0.001, 1.778, 7.24], [-1.54, 4.442, 7.24], [1.539, 2.667, 7.861], [0.001, 5.332, 7.861], [4.613, 2.666, 7.87], [3.075, 5.33, 7.87], [1.541, 2.669, 9.756], [0.003, 5.333, 9.756], [4.612, 2.666, 9.779], [3.073, 5.33, 9.779], [0.007, 1.784, 10.406], [-1.532, 4.448, 10.406], [1.532, 4.44, 10.415], [3.07, 1.776, 10.415], [1.429, 4.374, 12.773], [2.967, 1.71, 12.773], [0.035, 1.79, 12.806], [-1.503, 4.455, 12.806], [4.526, 2.606, 13.805], [2.988, 5.27, 13.805], [4.662, 0.905, 15.083], [3.124, 3.57, 15.083], [-0.035, 3.519, 15.128], [1.503, 0.855, 15.128], [-0.009, 5.313, 16.21], [1.53, 2.648, 16.21], [3.0, 1.72, 17.394], [1.462, 4.385, 17.394], [-1.602, 4.393, 17.433], [-0.064, 1.729, 17.433], [4.584, 2.636, 18.566], [3.046, 5.3, 18.566], [3.1, 3.553, 19.732], [4.638, 0.889, 19.731], [0.033, 3.56, 19.731], [1.571, 0.895, 19.731], [-0.021, 5.306, 20.884], [1.516, 2.641, 20.884], [2.98, 1.71, 22.077], [1.442, 4.373, 22.077], [-1.621, 4.384, 22.036], [-0.084, 1.719, 22.033], [4.572, 2.632, 23.166], [3.034, 5.295, 23.166]]}, "structure_relaxed_in_r2scan": {"lattice_angstrom": [[6.153, 0.0, 0.0], [-3.077, 5.329, 0.0], [-0.087, -1.807, 38.043]], "species": ["Pd", "Pd", "Pd", "Pd", "B", "B", "Pd", "Pd", "Pd", "Pd", "Si", "Si", "Si", "Si", "C", "C", "C", "C", "Si", "Si", "Si", "Si", "C", "C", "C", "C", "Si", "Si", "Si", "Si", "C", "C", "C", "C", "Si", "Si", "Si", "Si", "C", "C", "C", "C", "Si", "Si", "Si", "Si", "C", "C", "C", "C", "Si", "Si", "Si", "Si", "C", "C", "C", "C", "Si", "Si", "Si", "Si", "C", "C", "C", "C", "Si", "Si", "Si", "Si", "C", "C", "C", "C", "Si", "Si", "Si", "Si", "Pd", "Pd", "Pd", "Pd", "B", "B", "Pd", "Pd", "Pd", "Pd", "B", "B", "Pd", "Pd", "Pd", "Pd", "B", "B", "Pd", "Pd", "Pd", "Pd", "B", "B", "Pd", "Pd", "Pd", "Pd", "B", "B"], "cartesian_positions_angstrom": [[1.538, 2.662, -13.671], [0.0, 5.325, -13.672], [-1.46, 2.705, -13.675], [0.078, 0.04, -13.673], [3.112, 1.793, -12.721], [1.574, 4.458, -12.717], [4.591, 0.874, -11.304], [3.056, 3.534, -11.304], [1.564, 0.902, -11.243], [0.026, 3.567, -11.24], [-0.006, 1.77, -9.761], [-1.545, 4.436, -9.761], [1.547, 4.444, -9.726], [3.082, 1.777, -9.725], [-0.002, 1.775, -7.878], [-1.54, 4.439, -7.878], [3.078, 1.777, -7.862], [1.54, 4.442, -7.863], [3.073, -0.002, -7.233], [1.534, 2.662, -7.233], [-1.536, 2.666, -7.235], [0.003, 0.002, -7.234], [0.001, 0.001, -5.35], [4.616, 2.666, -5.35], [3.074, -0.001, -5.346], [1.535, 2.663, -5.346], [1.54, 4.442, -4.714], [3.078, 1.778, -4.714], [-1.541, 4.44, -4.712], [-0.003, 1.775, -4.712], [1.538, 4.441, -2.831], [3.077, 1.776, -2.831], [-1.538, 4.441, -2.831], [0.0, 1.776, -2.831], [0.0, 3.553, -2.204], [1.538, 0.888, -2.204], [3.077, 3.553, -2.204], [4.615, 0.888, -2.204], [0.0, 3.553, -0.317], [1.538, 0.888, -0.317], [3.077, 3.553, -0.317], [4.615, 0.888, -0.317], [0.0, 0.0, 0.314], [4.615, 2.664, 0.314], [3.077, 0.0, 0.314], [1.538, 2.664, 0.314], [0.0, 0.0, 2.206], [4.615, 2.664, 2.206], [3.077, 0.0, 2.206], [1.538, 2.664, 2.206], [0.0, 3.553, 2.831], [1.538, 0.888, 2.831], [3.077, 3.553, 2.831], [4.615, 0.888, 2.831], [0.001, 3.551, 4.715], [1.539, 0.887, 4.715], [3.08, 3.553, 4.712], [4.619, 0.889, 4.712], [1.542, 4.441, 5.342], [3.08, 1.776, 5.342], [-1.536, 4.44, 5.35], [0.002, 1.776, 5.35], [1.544, 4.442, 7.222], [3.082, 1.777, 7.221], [0.003, 1.775, 7.235], [-1.535, 4.44, 7.235], [1.546, 2.666, 7.856], [0.007, 5.331, 7.856], [4.618, 2.662, 7.872], [3.079, 5.327, 7.872], [1.549, 2.667, 9.744], [0.011, 5.332, 9.744], [4.621, 2.662, 9.772], [3.083, 5.326, 9.772], [0.019, 1.78, 10.413], [-1.519, 4.444, 10.413], [1.539, 4.437, 10.406], [3.077, 1.773, 10.405], [1.34, 4.371, 12.748], [2.878, 1.707, 12.748], [-0.023, 1.797, 12.783], [-1.562, 4.462, 12.783], [4.472, 2.616, 13.794], [2.933, 5.281, 13.794], [4.573, 0.894, 15.028], [3.034, 3.559, 15.028], [-0.12, 3.507, 15.13], [1.419, 0.843, 15.13], [-0.092, 5.303, 16.197], [1.446, 2.638, 16.197], [2.948, 1.729, 17.346], [1.41, 4.394, 17.346], [-1.67, 4.376, 17.413], [-0.132, 1.712, 17.414], [4.526, 2.626, 18.551], [2.988, 5.291, 18.551], [3.024, 3.537, 19.698], [4.563, 0.872, 19.698], [-0.03, 3.544, 19.694], [1.508, 0.88, 19.694], [-0.088, 5.286, 20.854], [1.45, 2.622, 20.854], [2.939, 1.707, 22.03], [1.4, 4.371, 22.03], [-1.665, 4.383, 22.015], [-0.127, 1.718, 22.014], [4.516, 2.623, 23.138], [2.978, 5.287, 23.138]]}}, {"contact_face": "(001)", "contact_strains_percent": [3.8, -2.0], "area_angstrom2": 49.2, "formula": "C54B15Pd36Si61", "electron_barrier_eV": 1.36, "hole_barrier_eV": 1.55, "interface_energy_J_per_m2": 1.36, "rough_electron_barrier_at_the_opposite_face_eV": 1.0, "k_mesh": [6, 4, 1], "largest_force_eV_per_angstrom": 0.099, "relaxation_settled": true, "thickest_mixed_layer_angstrom": 0.0, "contact_atoms": 51, "contact_atoms_over_3.6_angstrom_from_the_semiconductors": 33, "structure_from_the_learned_potential": {"lattice_angstrom": [[0.0, 5.329, 0.0], [-9.23, 0.0, 0.0], [-4.581, -1.149, 38.766]], "species": ["Pd", "Pd", "Pd", "Pd", "B", "B", "Pd", "B", "B", "Pd", "Pd", "Pd", "Pd", "Pd", "Pd", "Pd", "Si", "Si", "Si", "Si", "Si", "Si", "C", "C", "C", "C", "C", "C", "Si", "Si", "Si", "Si", "Si", "Si", "C", "C", "C", "C", "C", "C", "Si", "Si", "Si", "Si", "Si", "Si", "C", "C", "C", "C", "C", "C", "Si", "Si", "Si", "Si", "Si", "Si", "C", "C", "C", "C", "C", "C", "Si", "Si", "Si", "Si", "Si", "Si", "C", "C", "C", "C", "C", "C", "Si", "Si", "Si", "Si", "Si", "Si", "C", "C", "C", "C", "C", "C", "Si", "Si", "Si", "Si", "Si", "Si", "C", "C", "C", "C", "C", "C", "Si", "Si", "Si", "Si", "Si", "Si", "C", "C", "C", "C", "C", "C", "Si", "Si", "Si", "Si", "Si", "Si", "C", "C", "C", "C", "C", "C", "Si", "Si", "Si", "Si", "Si", "Si", "Pd", "Si", "B", "Pd", "Pd", "Pd", "Pd", "B", "Pd", "Pd", "B", "Pd", "Pd", "Pd", "B", "B", "Pd", "Pd", "B", "B", "Pd", "Pd", "Pd", "Pd", "B", "B", "Pd", "Pd", "Pd", "Pd", "B", "B", "Pd", "Pd", "Pd", "Pd"], "cartesian_positions_angstrom": [[-8.287, 1.367, -16.817], [-3.791, 1.227, -16.776], [-1.312, 5.024, -16.816], [-6.079, 4.9, -16.672], [-0.108, 3.225, -16.729], [-4.842, 3.103, -16.569], [-1.553, 2.409, -15.501], [-2.508, 0.418, -15.342], [-7.29, 0.505, -15.235], [-6.073, 2.248, -15.076], [-3.822, 4.09, -15.012], [-8.367, 4.032, -15.032], [-8.771, 1.395, -13.887], [-3.464, 1.474, -13.777], [-1.496, 4.742, -13.68], [-6.076, 5.026, -13.63], [-2.851, 3.329, -12.391], [-0.123, 3.288, -12.391], [-1.507, 1.237, -12.26], [-6.199, 3.248, -12.176], [-7.36, 1.145, -12.157], [-4.962, 1.164, -12.138], [-3.082, 3.55, -10.479], [-9.214, 3.536, -10.461], [-1.538, 0.893, -10.402], [-7.684, 0.886, -10.337], [-4.632, 0.895, -10.329], [-6.158, 3.547, -10.322], [-1.534, 4.434, -9.834], [-4.611, 4.432, -9.78], [-3.077, 1.785, -9.768], [-7.7, 4.43, -9.766], [-9.232, 1.779, -9.758], [-6.158, 1.783, -9.661], [-1.537, 4.439, -7.922], [-4.605, 4.435, -7.885], [-3.075, 1.784, -7.883], [-9.232, 1.781, -7.876], [-7.703, 4.435, -7.876], [-6.156, 1.772, -7.811], [-3.071, -0.0, -7.253], [-0.007, -0.0, -7.247], [-1.539, 2.672, -7.248], [-6.154, 5.314, -7.228], [-4.608, 2.667, -7.222], [-7.701, 2.666, -7.216], [-6.154, 5.321, -5.342], [-7.697, 2.664, -5.335], [-3.075, 5.331, -5.356], [-4.612, 2.664, -5.339], [-0.004, 0.001, -5.352], [-1.54, 2.67, -5.354], [-7.696, 4.44, -4.716], [-0.005, 1.777, -4.718], [-4.612, 4.44, -4.717], [-6.154, 1.774, -4.718], [-1.54, 4.443, -4.72], [-3.074, 1.777, -4.719], [-7.692, 4.441, -2.831], [0.0, 1.776, -2.831], [-4.615, 4.441, -2.831], [-6.153, 1.776, -2.831], [-1.538, 4.441, -2.831], [-3.077, 1.776, -2.831], [0.0, 3.553, -2.204], [-1.538, 0.888, -2.204], [-6.153, 3.553, -2.204], [-7.692, 0.888, -2.204], [-3.077, 3.553, -2.204], [-4.615, 0.888, -2.204], [0.0, 3.553, -0.317], [-1.538, 0.888, -0.317], [-6.153, 3.553, -0.317], [-7.692, 0.888, -0.317], [-3.077, 3.553, -0.317], [-4.615, 0.888, -0.317], [-6.153, 5.329, 0.314], [-7.692, 2.664, 0.314], [-3.077, 5.329, 0.314], [-4.615, 2.664, 0.314], [0.0, 0.0, 0.314], [-1.538, 2.664, 0.314], [-6.153, 5.329, 2.206], [-7.692, 2.664, 2.206], [-3.077, 5.329, 2.206], [-4.615, 2.664, 2.206], [0.0, 0.0, 2.206], [-1.538, 2.664, 2.206], [0.0, 3.553, 2.831], [-1.538, 0.888, 2.831], [-6.153, 3.553, 2.831], [-7.692, 0.888, 2.831], [-3.077, 3.553, 2.831], [-4.615, 0.888, 2.831], [0.002, 3.55, 4.723], [-1.534, 0.888, 4.724], [-6.157, 3.554, 4.719], [-7.693, 0.887, 4.726], [-3.074, 3.556, 4.717], [-4.618, 0.895, 4.719], [-7.695, 4.439, 5.354], [0.002, 1.776, 5.36], [-4.617, 4.445, 5.333], [-6.159, 1.781, 5.352], [-1.534, 4.439, 5.348], [-3.074, 1.778, 5.339], [-4.616, 4.448, 7.212], [-3.072, 1.772, 7.224], [-1.533, 4.433, 7.24], [-6.161, 1.787, 7.248], [-7.697, 4.441, 7.25], [-9.227, 1.776, 7.262], [-4.604, 2.677, 7.837], [-3.076, 5.32, 7.838], [-6.152, 5.329, 7.853], [-1.542, 2.656, 7.877], [-9.232, 5.328, 7.89], [-7.7, 2.677, 7.904], [-4.589, 2.69, 9.715], [-3.077, 5.296, 9.723], [-6.146, 0.013, 9.738], [-1.558, 2.636, 9.788], [-0.008, 0.007, 9.796], [-7.701, 2.692, 9.845], [-6.126, 1.793, 10.331], [-3.106, 1.728, 10.366], [-1.55, 4.418, 10.419], [-4.63, 4.451, 10.437], [-7.664, 4.491, 10.472], [-0.013, 1.786, 10.493], [-3.412, 0.38, 12.45], [-5.264, 1.864, 12.471], [-0.175, 1.953, 12.554], [-8.228, 0.127, 12.697], [-1.205, 3.847, 12.73], [-5.741, 4.182, 12.746], [-3.667, 2.845, 14.146], [-2.507, 4.668, 14.138], [-1.296, 1.166, 14.156], [-8.231, 2.786, 14.159], [-7.165, 4.625, 14.263], [-6.052, 1.142, 14.486], [-1.372, 3.783, 15.728], [-3.603, 0.16, 15.738], [-0.15, 1.988, 15.752], [-4.684, 2.027, 15.797], [-5.958, 3.79, 15.795], [-8.322, 0.096, 15.828], [-2.439, 4.684, 17.31], [-7.089, 4.661, 17.351], [-1.314, 1.19, 17.349], [-5.902, 1.154, 17.366], [-8.256, 2.815, 17.342], [-3.616, 2.856, 17.358], [-0.159, 2.019, 18.942], [-4.755, 1.992, 18.9], [-1.291, 3.856, 18.891], [-5.959, 3.82, 18.907], [-8.235, 0.192, 18.901], [-3.589, 0.157, 18.894], [-2.408, 4.679, 20.454], [-7.125, 4.671, 20.438], [-1.313, 1.2, 20.501], [-5.917, 1.172, 20.412], [-8.273, 2.801, 20.563], [-3.615, 2.859, 20.435]]}, "structure_relaxed_in_r2scan": {"lattice_angstrom": [[0.0, 5.329, 0.0], [-9.23, 0.0, 0.0], [-4.543, -1.19, 38.757]], "species": ["Pd", "Pd", "Pd", "Pd", "B", "B", "Pd", "B", "B", "Pd", "Pd", "Pd", "Pd", "Pd", "Pd", "Pd", "Si", "Si", "Si", "Si", "Si", "Si", "C", "C", "C", "C", "C", "C", "Si", "Si", "Si", "Si", "Si", "Si", "C", "C", "C", "C", "C", "C", "Si", "Si", "Si", "Si", "Si", "Si", "C", "C", "C", "C", "C", "C", "Si", "Si", "Si", "Si", "Si", "Si", "C", "C", "C", "C", "C", "C", "Si", "Si", "Si", "Si", "Si", "Si", "C", "C", "C", "C", "C", "C", "Si", "Si", "Si", "Si", "Si", "Si", "C", "C", "C", "C", "C", "C", "Si", "Si", "Si", "Si", "Si", "Si", "C", "C", "C", "C", "C", "C", "Si", "Si", "Si", "Si", "Si", "Si", "C", "C", "C", "C", "C", "C", "Si", "Si", "Si", "Si", "Si", "Si", "C", "C", "C", "C", "C", "C", "Si", "Si", "Si", "Si", "Si", "Si", "Pd", "Si", "B", "Pd", "Pd", "Pd", "Pd", "B", "Pd", "Pd", "B", "Pd", "Pd", "Pd", "B", "B", "Pd", "Pd", "B", "B", "Pd", "Pd", "Pd", "Pd", "B", "B", "Pd", "Pd", "Pd", "Pd", "B", "B", "Pd", "Pd", "Pd", "Pd"], "cartesian_positions_angstrom": [[-8.312, 1.41, -16.829], [-3.82, 1.302, -16.774], [-1.349, 5.068, -16.817], [-6.1, 4.949, -16.703], [-0.183, 3.252, -16.759], [-4.895, 3.16, -16.602], [-1.547, 2.412, -15.456], [-2.554, 0.485, -15.347], [-7.316, 0.532, -15.268], [-6.079, 2.259, -15.085], [-3.856, 4.138, -15.057], [-8.394, 4.05, -15.098], [-8.76, 1.451, -13.828], [-3.521, 1.556, -13.757], [-1.504, 4.765, -13.738], [-6.144, 4.998, -13.632], [-2.779, 3.344, -12.36], [-0.214, 3.297, -12.373], [-1.516, 1.23, -12.278], [-6.146, 3.197, -12.188], [-7.34, 1.134, -12.136], [-4.951, 1.035, -12.125], [-3.071, 3.542, -10.46], [-9.203, 3.531, -10.46], [-1.529, 0.887, -10.413], [-7.67, 0.879, -10.324], [-4.622, 0.871, -10.31], [-6.134, 3.521, -10.323], [-1.522, 4.431, -9.826], [-4.599, 4.414, -9.767], [-3.065, 1.774, -9.768], [-7.681, 4.416, -9.779], [-9.223, 1.774, -9.761], [-6.145, 1.769, -9.652], [-1.529, 4.435, -7.912], [-4.599, 4.426, -7.871], [-3.068, 1.776, -7.878], [-9.226, 1.775, -7.875], [-7.692, 4.428, -7.878], [-6.148, 1.765, -7.804], [-3.065, -0.007, -7.253], [0.004, -0.007, -7.252], [-1.533, 2.666, -7.249], [-6.147, 5.307, -7.229], [-4.601, 2.66, -7.221], [-7.694, 2.661, -7.222], [-6.151, 5.317, -5.339], [-7.694, 2.661, -5.336], [-3.069, 5.327, -5.354], [-4.607, 2.661, -5.335], [0.0, -0.002, -5.353], [-1.536, 2.665, -5.352], [-7.693, 4.437, -4.716], [-0.001, 1.774, -4.719], [-4.608, 4.438, -4.717], [-6.151, 1.771, -4.718], [-1.535, 4.438, -4.721], [-3.07, 1.773, -4.718], [-7.692, 4.441, -2.831], [0.0, 1.776, -2.831], [-4.615, 4.441, -2.831], [-6.153, 1.776, -2.831], [-1.538, 4.441, -2.831], [-3.077, 1.776, -2.831], [0.0, 3.553, -2.204], [-1.538, 0.888, -2.204], [-6.153, 3.553, -2.204], [-7.692, 0.888, -2.204], [-3.077, 3.553, -2.204], [-4.615, 0.888, -2.204], [0.0, 3.553, -0.317], [-1.538, 0.888, -0.317], [-6.153, 3.553, -0.317], [-7.692, 0.888, -0.317], [-3.077, 3.553, -0.317], [-4.615, 0.888, -0.317], [-6.153, 5.329, 0.314], [-7.692, 2.664, 0.314], [-3.077, 5.329, 0.314], [-4.615, 2.664, 0.314], [0.0, 0.0, 0.314], [-1.538, 2.664, 0.314], [-6.153, 5.329, 2.206], [-7.692, 2.664, 2.206], [-3.077, 5.329, 2.206], [-4.615, 2.664, 2.206], [0.0, 0.0, 2.206], [-1.538, 2.664, 2.206], [0.0, 3.553, 2.831], [-1.538, 0.888, 2.831], [-6.153, 3.553, 2.831], [-7.692, 0.888, 2.831], [-3.077, 3.553, 2.831], [-4.615, 0.888, 2.831], [0.002, 3.549, 4.72], [-1.533, 0.886, 4.722], [-6.156, 3.554, 4.715], [-7.694, 0.885, 4.724], [-3.075, 3.554, 4.716], [-4.617, 0.893, 4.715], [-7.694, 4.438, 5.357], [0.003, 1.776, 5.363], [-4.617, 4.446, 5.336], [-6.159, 1.782, 5.35], [-1.533, 4.436, 5.353], [-3.072, 1.776, 5.342], [-4.617, 4.448, 7.21], [-3.07, 1.772, 7.223], [-1.53, 4.431, 7.245], [-6.159, 1.788, 7.24], [-7.696, 4.442, 7.249], [-9.228, 1.779, 7.265], [-4.602, 2.675, 7.841], [-3.077, 5.318, 7.842], [-6.154, 5.333, 7.859], [-1.546, 2.655, 7.892], [-9.228, 5.332, 7.898], [-7.695, 2.676, 7.911], [-4.594, 2.684, 9.706], [-3.078, 5.293, 9.725], [-6.153, 0.014, 9.734], [-1.562, 2.638, 9.819], [-0.003, 0.006, 9.807], [-7.695, 2.687, 9.844], [-6.122, 1.787, 10.334], [-3.122, 1.724, 10.381], [-1.552, 4.434, 10.427], [-4.644, 4.439, 10.436], [-7.652, 4.478, 10.487], [-0.005, 1.785, 10.491], [-3.39, 0.291, 12.439], [-5.183, 1.868, 12.442], [-0.119, 1.926, 12.568], [-8.285, 0.058, 12.674], [-1.232, 3.795, 12.716], [-5.754, 4.158, 12.741], [-3.68, 2.857, 14.134], [-2.492, 4.662, 14.142], [-1.28, 1.147, 14.14], [-8.249, 2.813, 14.148], [-7.142, 4.653, 14.245], [-6.072, 1.173, 14.428], [-1.367, 3.784, 15.728], [-3.59, 0.195, 15.719], [-0.167, 1.998, 15.751], [-4.71, 2.035, 15.776], [-5.972, 3.793, 15.785], [-8.302, 0.148, 15.802], [-2.463, 4.691, 17.298], [-7.087, 4.679, 17.333], [-1.3, 1.161, 17.34], [-5.905, 1.156, 17.338], [-8.27, 2.855, 17.322], [-3.624, 2.867, 17.327], [-0.157, 2.035, 18.916], [-4.759, 2.007, 18.876], [-1.303, 3.85, 18.873], [-5.98, 3.802, 18.892], [-8.225, 0.205, 18.889], [-3.604, 0.178, 18.868], [-2.429, 4.689, 20.418], [-7.126, 4.678, 20.426], [-1.312, 1.186, 20.466], [-5.914, 1.158, 20.408], [-8.275, 2.829, 20.526], [-3.634, 2.881, 20.41]]}}], "notes_on_the_results": {"notes": ["the search could add or remove atoms at the chemical potentials given, as if from a reservoir, and the interface energy includes what that gained; had the two crystals been their only source, with pure elements left over, the same cells would give 1.86 J/m², or less if those elements reacted in turn"]}, "run_times": ["structure search with the learned potential PET-MAD, 2 runs (108 to 166 atoms): 508 to 514 s each on 16 vCPUs (AMD EPYC, Intel Xeon).", "r²SCAN relaxation in our DFT code, 2 runs (108 to 166 atoms): 215 to 597 s each on 16 vCPUs (Intel Xeon).", "r²SCAN single point in our DFT code (108 atoms): 292 s on 16 vCPUs (AMD EPYC).", "r²SCAN single point in our DFT code (166 atoms): 252 s on 16 vCPUs (Intel Xeon)."]}